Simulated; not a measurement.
{"formula": "MnNb2O6", "space_group": "Pbcn", "property": "effective masses", "method": {"name": "r²SCAN+U without spin–orbit coupling or phonons, as the bare bands' conductivity masses, averaged over each edge's carriers at 300 K", "program": "The DFT code and BoltzTraP2 26.3.1"}, "notes": ["A carrier's mass is the harmonic mean over directions.", "The distance to the next band is the least at one k-point, among the states within 0.1 eV of the edge.", "The masses are averaged over magnetic domains.", "The moments are held in their order, which a real crystal may have lost at 300 K. Another order, even of nearly the same energy, can halve or double a heavy mass.", "These masses can depend strongly on the U, and with the same U two codes differed by a quarter in one of our tests. Real carriers in such a crystal may hop as small polarons, which are left out.", "The remaining notes are on the crystal's structure and ground state.", "In our tests on oxides of divalent Mn or Ni, the gap in r²SCAN with a U was mostly too narrow, by up to 1.8 eV.", "r²SCAN+U can choose the wrong magnetic order, or give one to a crystal that really has none."], "caution": "Some of these results are doubtful; see the notes after them.", "values": {"electron_mass_mₑ": 13, "electron_masses_by_direction_mₑ": {"along b": 6.9, "along c": 17, "along a": 31}, "electron_density_of_states_mass_mₑ": 14, "effective_density_of_conduction_states_at_300_K_per_cm3": 1.4e+21, "distance_to_the_next_conduction_band_of_its_spin_eV": 0.0, "hole_mass_mₑ": 9.4, "hole_masses_by_direction_mₑ": {"along a": 6.3, "along c": 11, "along b": 15}, "hole_density_of_states_mass_mₑ": 8.4, "effective_density_of_valence_states_at_300_K_per_cm3": 6.1e+20, "distance_to_the_next_valence_band_of_its_spin_eV": 0.0}, "structure": {"cell": {"a": 14.459, "b": 5.786, "c": 5.08}, "sites": [["Mn", "4c", 0, 0.1776, 0.25], ["Nb", "8d", 0.1621, 0.3181, 0.7584], ["O", "8d", 0.0817, 0.117, 0.9047], ["O", "8d", 0.0987, 0.4005, 0.4397], ["O", "8d", 0.2444, 0.3723, 0.0866]], "relaxed_in": "r²SCAN+U (U = 1.7 eV on Mn)", "starting_structure": "a measured one from the Crystallography Open Database"}, "ground_state": {"method": "r²SCAN+U", "program": "dft", "energy_above_hull_meV_per_atom": 0, "magnetic_order": "antiferromagnetic"}, "notes_on_the_results": {"notes": ["The magnetic cell is twice as large as the crystal's primitive cell. That folds the bands, so the next band can be the same one, brought from another wavevector."], "on_the_method": {"known_error": "We have no test on magnets or on bands as narrow as its electrons' and holes', whose masses depend strongly on the functional and the U, and whose real carriers often hop as small polarons."}}, "run_times": {"this_property": ["r²SCAN+U single point with band energies, 9 runs (72 atoms, 48 k-points, spin-polarised): from 52 s (bands at 2 k-points) to 5.3 min (bands at 160 k-points) on 16 vCPUs (AMD EPYC), summing to 35 min.", "BoltzTraP2, band interpolation and Boltzmann transport (72 atoms, 52 bands, 379 irreducible k-points): 8 s on 4 vCPUs (AMD EPYC).", "Together these used 9.3 vCPU-hours."]}}